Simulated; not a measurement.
{"material": "amorphous Ge₂₄Se₆₂Te₁₄", "family": "infrared chalcogenide glasses", "design": {"base": "Se", "second": "Te", "second_percent": 14, "third": "Ge", "third_percent": 24, "fourth": null, "fourth_percent": 0}, "nominal_atomic_percent": {"Ge": 24.0, "Se": 62.0, "Te": 14.0}, "method": "One cell of this glass, which learned potentials quenched from the melt and DFT then relaxed. One cell's values scatter about the glass's. The melts were cooled under a load, which was chosen to bring six trial glasses near their measured densities. So fast a quench leaves more disorder than a real glass has, and the composition may really crystallise or unmix. VASP then calculated the cells in r²SCAN+rVV10 at one k-point, without spin. A cell counts as relaxed if no force is over 0.15 eV/Å. A learned potential proposes how the ions follow a strain or a field, and directions in which it slides are pinned. That can leave one cell's modulus a fifth too high. The moduli are Voigt's averages, an upper bound. Neighbours are counted within 0.4 Å of the sum of their covalent radii but not across four-membered rings, and their means are over the atoms. The mean bond length averages each kind of bond's median. The formation energy is from the elements' crystals and molecules, whose runs had their own cutoff and k-meshes, with no correction. The electrons' responses are plain r²SCAN's. The spectrum is of independent electrons on a finer mesh, with the empty bands raised by HSE06's shift. Tauc's line is fitted where α is 100,000 to 400,000 per cm. The index is at 1550 nm, from that spectrum alone. The index leaves out the defects' absorption, below the Tauc gap or under 0.25 eV in r²SCAN. A nearly gapless cell's index can be a fifth from the others'.", "check_against_measurements": {"summary": "Against measurements on chalcogenide films and glasses, this method's mean error, and its root-mean-square error in a change, were: density 3% low and 4% (32 cases, and 1 with no value); Young's modulus 14% low and 20% (32 cases); index 7% high and 11% (18 cases); dielectric constant κ 4% high and 24% (8 cases, and 2 with no value); Tauc gap 22% low and 29% (27 cases). Over amorphous materials of all sorts, they were 1% high and 2% for 50 bond lengths, and 1% high and 13% for 53 coordination numbers. Between like materials the Tauc gap did no better than predicting no change. There were too few cases to judge dielectric constant κ. No formation energy or thermal conductivity was compared.", "properties": {"density": {"bar": "met", "least_change_taken_as_resolved": "10%"}, "Young's modulus": {"bar": "missed, with an error in a change of 20%, against a bar of 13% and 44% for predicting no change", "least_change_taken_as_resolved": "22%"}, "refractive index": {"bar": "missed, with an error in a change of 11%, against a bar of 3.5% and 22% for predicting no change", "least_change_taken_as_resolved": "13%"}, "mean bond length": {"bar": "missed, with an error in a change of 2.7% among films, against a bar of 2% and 22% for predicting no change", "least_change_taken_as_resolved": "4%"}, "mean coordination number": {"bar": "missed, with an error in a change of 13% (15% among films), against a bar of 10% and 69% for predicting no change", "least_change_taken_as_resolved": "17%"}}, "failed": {"Tauc gap, between like materials": "an error in a change of 29%, against a bar of 9% and 24% for predicting no change"}}, "atoms_in_the_cell": {"Ge": 24, "Se": 62, "Te": 14}, "density_g_per_cm3": 4.487, "youngs_modulus_gpa": 14.255, "mean_coordination": 2.48, "mean_bond_length_angstrom": 2.427, "formation_energy_ev_per_atom": -0.123, "static_dielectric_constant": 9.561, "refractive_index": 2.691, "tauc_gap_ev": 1.462, "bulk_modulus_gpa": 12.508, "shear_modulus_gpa": 5.441, "electronic_dielectric_constant": 7.1, "hse06_gap_between_levels_at_gamma_ev": 1.539, "failures": [], "structure_from_the_learned_potential": {"cubic_cell_side_angstrom": 14.534, "positions_angstrom": {"Ge": [[2.432, 6.391, 3.854], [14.265, 0.904, 14.198], [5.299, 6.366, 1.78], [1.578, 1.723, 6.36], [3.485, 9.231, 1.849], [7.061, 3.345, 1.965], [13.975, 8.68, 8.704], [5.399, 8.495, 8.757], [10.839, 8.394, 6.778], [10.684, 7.682, 10.19], [6.007, 0.018, 2.859], [10.735, 5.151, 12.775], [6.72, 13.603, 13.88], [4.35, 0.557, 12.654], [0.145, 4.53, 4.507], [14.081, 9.199, 13.732], [9.822, 1.998, 7.23], [10.245, 8.669, 13.648], [5.306, 0.175, 5.824], [2.852, 10.989, 8.827], [1.207, 7.367, 11.801], [9.828, 3.293, 3.475], [9.268, 2.791, 10.517], [6.084, 11.361, 6.996]], "Se": [[10.77, 1.776, 5.069], [0.529, 10.741, 8.166], [3.728, 9.294, 10.242], [6.605, 8.064, 2.827], [4.412, 13.031, 13.816], [6.135, 13.584, 7.761], [13.16, 7.612, 6.727], [0.444, 2.182, 4.307], [7.104, 10.139, 8.752], [10.607, 6.57, 0.131], [7.357, 0.582, 4.682], [10.145, 0.954, 11.796], [3.514, 7.265, 0.513], [9.091, 2.216, 1.477], [10.411, 10.704, 7.387], [1.444, 13.847, 6.517], [12.092, 5.945, 11.016], [12.595, 0.502, 1.313], [11.684, 4.616, 2.817], [12.425, 5.165, 4.982], [7.11, 10.799, 4.941], [3.776, 10.83, 6.628], [1.654, 5.648, 5.972], [2.556, 8.748, 3.963], [1.675, 2.892, 10.157], [14.363, 6.847, 13.69], [13.451, 0.539, 9.894], [2.378, 11.079, 0.938], [10.126, 14.268, 7.942], [0.763, 5.514, 2.43], [13.066, 13.291, 11.467], [4.277, 13.409, 4.075], [1.805, 1.358, 0.775], [0.351, 13.544, 12.88], [9.985, 7.92, 4.625], [12.026, 10.029, 12.946], [5.718, 9.996, 1.823], [6.501, 4.961, 0.318], [0.616, 6.833, 9.55], [6.165, 6.386, 9.525], [12.079, 9.588, 9.768], [10.815, 3.467, 8.803], [7.524, 2.696, 7.281], [9.151, 9.885, 0.855], [7.448, 13.241, 1.565], [8.335, 12.209, 12.84], [3.083, 5.865, 12.079], [8.958, 8.454, 11.641], [4.449, 5.155, 3.646], [2.815, 2.259, 13.394], [5.104, 1.99, 1.967], [7.78, 4.427, 4.007], [9.576, 7.008, 8.214], [4.447, 0.145, 10.319], [7.151, 2.217, 9.561], [8.605, 4.601, 11.902], [1.205, 9.729, 12.1], [4.726, 7.926, 6.573], [6.616, 1.278, 12.994], [13.714, 2.789, 12.78], [11.548, 3.118, 13.732], [3.295, 4.655, 10.081]], "Te": [[1.041, 13.311, 4.032], [4.102, 2.405, 6.461], [0.204, 3.122, 8.11], [12.105, 8.661, 3.297], [14.425, 10.632, 1.342], [9.422, 11.775, 5.322], [12.817, 12.88, 4.195], [10.839, 13.646, 0.011], [2.319, 13.373, 9.844], [12.708, 14.083, 7.697], [9.076, 13.426, 10.673], [11.057, 11.353, 1.735], [13.385, 10.298, 5.064], [6.11, 5.749, 7.016]]}}, "structure_relaxed_by_dft": {"cubic_cell_side_angstrom": 14.609, "positions_angstrom": {"Ge": [[2.491, 6.519, 3.92], [14.301, 0.863, 14.237], [5.31, 6.416, 1.787], [1.585, 1.773, 6.323], [3.528, 9.335, 1.801], [7.108, 3.39, 1.979], [14.022, 8.743, 8.8], [5.416, 8.502, 8.816], [10.898, 8.425, 6.874], [10.739, 7.711, 10.26], [6.064, 0.043, 2.869], [10.845, 5.147, 12.806], [6.835, 13.74, 13.947], [4.386, 0.54, 12.7], [0.188, 4.61, 4.54], [14.186, 9.21, 13.82], [9.865, 1.996, 7.275], [10.342, 8.725, 13.71], [5.34, 0.171, 5.842], [2.825, 10.974, 8.943], [1.228, 7.386, 11.838], [9.894, 3.349, 3.505], [9.318, 2.789, 10.565], [6.026, 11.398, 7.1]], "Se": [[10.858, 1.875, 5.116], [0.49, 10.818, 8.303], [3.702, 9.241, 10.301], [6.592, 8.152, 2.809], [4.519, 13.16, 13.979], [6.151, 13.643, 7.784], [13.239, 7.657, 6.823], [0.47, 2.264, 4.27], [7.016, 10.267, 8.931], [10.719, 6.604, 0.079], [7.394, 0.619, 4.719], [10.218, 0.952, 11.825], [3.485, 7.297, 0.551], [9.15, 2.28, 1.495], [10.411, 10.719, 7.444], [1.448, 13.962, 6.439], [12.177, 5.96, 11.042], [12.639, 0.564, 1.287], [11.763, 4.67, 2.852], [12.527, 5.204, 5.014], [7.067, 10.621, 5.123], [3.721, 10.853, 6.739], [1.695, 5.735, 6.026], [2.637, 8.884, 3.944], [1.673, 2.981, 10.096], [14.462, 6.849, 13.725], [13.521, 0.546, 9.875], [2.364, 11.142, 0.837], [10.169, 14.325, 7.907], [0.83, 5.638, 2.483], [13.039, 13.397, 11.439], [4.333, 13.492, 4.073], [1.817, 1.184, 0.706], [0.228, 13.573, 12.91], [10.012, 7.897, 4.749], [12.131, 10.131, 13.112], [5.78, 10.047, 1.697], [6.496, 4.984, 0.318], [0.58, 6.865, 9.601], [6.227, 6.398, 9.552], [12.121, 9.632, 9.884], [10.869, 3.453, 8.872], [7.563, 2.71, 7.326], [9.233, 9.941, 0.846], [7.581, 13.425, 1.566], [8.47, 12.338, 12.935], [3.079, 5.848, 12.101], [9.036, 8.497, 11.719], [4.519, 5.274, 3.729], [2.827, 2.209, 13.461], [5.161, 2.025, 1.961], [7.846, 4.48, 4.012], [9.588, 7.063, 8.303], [4.426, 0.053, 10.371], [7.214, 2.157, 9.601], [8.687, 4.602, 11.974], [1.245, 9.748, 12.198], [4.725, 7.923, 6.632], [6.663, 1.308, 12.979], [13.837, 2.789, 12.84], [11.684, 3.142, 13.83], [3.329, 4.716, 10.065]], "Te": [[0.959, 13.402, 3.983], [4.119, 2.404, 6.524], [0.2, 3.208, 8.057], [12.091, 8.664, 3.382], [14.557, 10.58, 1.389], [9.325, 11.7, 5.383], [12.848, 12.942, 4.204], [10.888, 13.689, 0.037], [2.288, 13.358, 9.928], [12.766, 14.181, 7.669], [9.133, 13.509, 10.705], [11.117, 11.379, 1.78], [13.377, 10.341, 5.118], [6.192, 5.775, 7.028]]}}, "run_times": ["melt and quench on a learned NEP in LAMMPS, and an anneal on PET-MAD-S 1.6, 6 runs (100 atoms): 828 to 1,221 s each on 4 vCPUs (AMD EPYC).", "r²SCAN+rVV10 relaxation in VASP, 6 runs (100 atoms): 412 to 2,115 s each on 16 vCPUs (AMD EPYC, Intel Xeon).", "r²SCAN response to a field in VASP, 4 runs (100 atoms): 1,185 to 5,133 s each on 16 vCPUs (AMD EPYC, Intel Xeon).", "r²SCAN+rVV10 force constants in VASP, 4 runs (100 atoms): 612 to 898 s each on 16 vCPUs (AMD EPYC).", "r²SCAN+rVV10 elastic constants in VASP, 6 runs (100 atoms): 735 to 1,436 s each on 16 vCPUs (AMD EPYC, Intel Xeon).", "HSE06 levels in VASP, 4 runs (100 atoms): 210 to 257 s each on 16 vCPUs (AMD EPYC).", "r²SCAN optical spectrum in VASP, 4 runs (100 atoms): 388 to 831 s each on 16 vCPUs (AMD EPYC, Intel Xeon)."]}